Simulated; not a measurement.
{"property": "adsorption energy beyond DFT", "adsorbate": "aniline", "adsorbate_name": "aniline", "adsorbate_formula": "C6H7N", "surface": "bare α-Al₂O₃(0001)", "series": ["Adsorption of ammonia and the primary amines, RNH2, on bare α-Al₂O₃(0001), changing the group R", "Adsorption of substituted benzenes on bare α-Al₂O₃(0001), changing the substituent", "Adsorption of aniline on bare oxides, changing the oxide", "Adsorption of aniline on bare Al₂O₃, changing its form and face", "Adsorption of aniline on α-Al₂O₃(0001), changing how the surface is ended"], "definition": "The energy of the slab with one adsorbate, less those of the relaxed clean slab and the free adsorbate, so that a negative one means binding. It has no zero-point, thermal or spin–orbit term.", "slab": "The slab was cut from the bulk crystal, with 4 Al–O₃–Al layers, of which the lowest is held. Its back is bare and relaxed. Its cell has 56 Al and 84 O, and one adsorbate on one side, which is 0.73 per nm².", "structures": "A value beyond DFT is from single points on r²SCAN+rVV10's lattice and structures, and not at its own minimum. The structure with the adsorbate is the lowest found in which it stays whole, from poses that learned potentials proposed. Its N is bonded to 1 Al of the surface.", "methods": {"RPA": "Exact exchange and the RPA's correlation on PBEsol's orbitals, with PAW, cutoffs of 570 eV for the orbitals and 200 eV for the response, and the DFT code's own corrections for that cutoff and for the mesh. It takes the whole slab, without spin, in a cell 20 Å high, with the Γ point, and the free adsorbate in a box. rSE adds renormalised single excitations.", "the functionals": "Plane-wave PAW DFT, with a dipole correction and Gaussian smearing of 0.01 eV, extrapolated to none. r²SCAN+rVV10 relaxed the slabs at a cutoff of 570 eV with the Γ point. rev-vdW-DF2, RPBE-D3, HSE06-D3 and ωB97M-V are self-consistent single points on those structures, at 510 eV (570 for ωB97M-V). D3 is the dftd3 library's, with zero damping for RPBE and Becke–Johnson damping for HSE06. The free adsorbate is in a box, at Γ, relaxed from a conformer that the learned potential OrbMol chose. The DFT code's cutoffs are the middle of a smooth edge, and its single points have its search for lower electronic states. The slab's runs have no spin, and that with the adsorbate was tested for a magnetic state."}, "known_errors": {"beyond DFT": "Against 25 measured energies of small molecules on bare MgO, TiO₂ and ZnO, RPA+rSE erred by 0.15 eV (24%) on average, nearly all by binding too strongly, which met our marks; RPA erred by 0.09 eV (15%) on average, which met our marks; r²SCAN+rVV10 erred by 0.12 eV (20%) in the same cases. In 76 adsorptions on covalent faces, mostly weak ones (with a median of 0.4 eV), correcting a cluster to CCSD(T) moved RPA+rSE by 0.03 eV (6%) on average, and the RPA alone lay 0.09 eV (17%) from the result. In tests of convergence alone, a finer mesh or a higher response cutoff moved the RPA by 0.01 eV (1%) on average.", "the functionals": "Against 25 measured energies of small molecules on bare MgO, TiO₂ and ZnO, r²SCAN+rVV10 passed our check. It missed them by 0.12 eV on average (20% of their mean), always binding too strongly, and changes between like cases by 0.08 eV (23%). The other methods' errors in the energies were 9% in rev-vdW-DF2, 17% in RPBE-D3, 24% in HSE06-D3 and 19% in ωB97M-V. In 76 adsorptions of molecules on silicon and, less often, its oxide and nitride, mostly weak ones, the mean differences from our values corrected to CCSD(T) were 8% (0.05 eV) for r²SCAN+rVV10, 10% for rev-vdW-DF2, 12% for ωB97M-V, 15% for RPBE-D3 and 17% for HSE06-D3. In 70 random cases, two searches that were at least as thorough as this one differed by over 0.05 eV in five (by up to 1.2 eV, or about 50%), and in a sixth only one of them found a minimum with the molecule whole. So a lower structure is missed in a few per cent or more. In 25 cases, 1.3 to 2 times the area moved the energy by 0.02 eV on average (1%), and 0.19 at most. In 27 cases on nine crystalline faces, a slab half as thick again moved it by 0.01 eV on average (1%) and 0.08 at most, but on rutile TiO₂(110) the thickness moved it by up to 0.3 eV (12%)."}, "adsorption_energy_eV": {"RPA+rSE": -2.17, "RPA": -1.97, "r²SCAN+rVV10": -2.25, "rev-vdW-DF2": -1.99, "RPBE-D3": -1.97, "HSE06-D3": -2.39, "ωB97M-V": -2.32}, "agreement": "All the methods agree on the sign.", "parts_of_RPA+rSE_eV": {"without_correlation": -0.6, "RPA_correlation": -1.37, "single_excitations": -0.2}, "structure": {"about": "In Å, from the slab's nearest atom, with z along the outward normal.", "cell_ang": [[12.576, 0.0, 0.0], [-6.288, 10.891, 0.0], [0.0, 0.0, 28.0]], "adsorbate": ["N -0.26 0.14 2.01", "C -1.61 0.58 2.27", "C -1.88 1.94 2.29", "C -3.19 2.38 2.34", "C -4.24 1.44 2.36", "C -3.94 0.07 2.38", "C -2.63 -0.36 2.32", "H -0.07 -0.77 2.44", "H 0.43 0.81 2.36", "H -1.07 2.66 2.19", "H -3.41 3.44 2.29", "H -5.27 1.78 2.45", "H -4.75 -0.66 2.37", "H -2.40 -1.41 2.25"], "nearest_atoms_of_the_slab": ["Al 0.00 0.00 0.00", "Al -4.45 1.54 0.00", "O -0.27 1.63 -0.45", "O -1.27 -1.06 -0.44", "O -2.18 3.57 -0.42", "O -4.74 3.17 -0.40", "O -3.84 -1.45 -0.41", "O -2.92 0.96 -0.46", "O 1.56 -0.58 -0.40", "O -5.75 0.50 -0.40", "Al -0.88 4.66 -0.50", "Al -3.57 -3.12 -0.44", "O 0.69 4.05 -0.41", "O -3.80 5.61 -0.40", "O -1.99 -3.71 -0.41", "O 2.31 2.03 -0.39", "O -6.48 -2.14 -0.40", "Al -1.78 2.05 -1.30", "O -7.38 2.51 -0.39", "O 0.64 -3.01 -0.39", "Al -5.36 -1.02 -1.27"]}, "run_times": ["the RPA on PBEsol's orbitals, in the DFT code, 2 runs (14 to 154 atoms): 38 to 59 s each on one H200.", "the RPA on PBEsol's orbitals, in the DFT code (140 atoms): 59 s on one H100."]}